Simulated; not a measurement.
{"formula": "Cu3NbSe4", "space_group": "P-43m", "property": "the band gap in LAK, TASK, mTASK or HLE17, semilocal stand-ins for a hybrid", "method": {"name": "a meta-GGA made for gaps, starting from the crystal as relaxed in r²SCAN", "program": "VASP 6.6.1", "settings": {"functional": "mTASK"}, "run_in": "mTASK", "in_general": "Each meta-GGA is self-consistent on the ground state's structure and magnetic order, without spin–orbit coupling. Against measured gaps, our mean signed errors for s–p semiconductors and for insulators over 4.5 eV were: TASK +0.1 and −0.5 eV, mTASK +0.4 and +0.5, LAK −0.2 and −2.4, HLE17 −0.3 and −1.7, and r²SCAN −0.6 and −2.5. All were low for oxides with empty d shells, and TASK averaged −0.7 in oxides and fluorides. VASP gives the levels, and our own scripts find the band edges. Any check in GPAW calls Libxc through a wrapper of our own for LAK and HLE17, and makes some of its PAW files afresh."}, "structure": {"cell": {"a": 5.663}, "sites": [["Cu", "3c", 0, 0.5, 0.5], ["Nb", "1b", 0.5, 0.5, 0.5], ["Se", "4e", 0.2505, 0.2505, 0.2505]], "relaxed_in": "r²SCAN", "starting_structure": "a calculated one from the Materials Project"}, "values": {"band_gap_in_mTASK_in_eV": 1.89, "excess_of_the_least_direct_gap_over_the_band_gap_in_mTASK_in_eV": 0.39}, "notes_on_the_results": {"notes": ["Band gap in mTASK, by VASP, on the structure that r²SCAN gave: 1.89 eV, indirect, from R to X. The least direct gap is 2.29 eV, at a point near k = (0.5, 0.5, 0.3). Here k is in the reciprocal axes of the conventional cell.", "Band gap in r²SCAN itself, by our DFT code in the ground state: 1.54 eV, indirect, from R to X."]}, "run_times": {"this_calculation": ["VASP, mTASK ground state and band-edge search (8 atoms, 54 k-points): 4.5 min on 16 vCPUs (Intel Xeon)."]}}